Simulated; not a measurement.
{"formula": "C6H12N2O8S2", "space_group": "P-1", "property": "Bader charges", "method": {"name": "r²SCAN+rVV10, with Bader's analysis of the density", "program": "our DFT code", "known_error": "In our tests on over 100 crystals, our DFT code's and VASP's mean charges of an element differed by 0.01 e in the median, and by about 0.3 e at most, in perchlorates, where our DFT code's match a calculation with all the electrons."}, "notes": ["Sites are numbered by element in the order of the structure's list, and are given only where an element's atoms differ by 0.05 e or more.", "A Bader charge is not an oxidation state: in a salt it's usually smaller, and in an alloy it also counts how the atoms share the space.", "Our own script averages the atoms' charges, and gives any maximum of the density on a bond between two like atoms of a non-metal or metalloid to those atoms.", "The remaining notes are on the crystal's structure and ground state.", "In a crystal of molecules, the gap in r²SCAN+rVV10 was typically 35 to 45% narrower than by G₀W₀ in our tests."], "values": {"mean_charges_e": {"C": 0.1, "H": 0.41, "O": -1.4, "N": -1.18, "S": 4.05}, "charges_of_unlike_sites_e": {"C1": 0.26, "C2": 0.02, "C3": 0.01, "C4": 0.27, "C5": 0.0, "C6": 0.01, "H1": 0.52, "H2": 0.51, "H3": 0.52, "H4": 0.13, "H5": 0.67, "H6": 0.1, "H7": 0.52, "H8": 0.12, "H9": 0.09, "H10": 0.52, "H11": 0.51, "H12": 0.67, "O1": -1.42, "O2": -1.42, "O3": -1.41, "O4": -1.33, "O5": -1.34, "O6": -1.42, "O7": -1.41, "O8": -1.41}, "mean_basin_volumes_Å3": {"C": 10.6, "H": 3.4, "O": 17.2, "N": 12.7, "S": 3.7}}, "structure": {"cell": {"a": 7.103, "b": 8.805, "c": 10.236, "alpha": 64.92, "beta": 86.34, "gamma": 76.13}, "sites": [["C", "2i", 0.2185, 0.153, 0.3046], ["C", "2i", 0.2174, 0.0087, 0.2825], ["C", "2i", 0.2458, 0.1437, 0.4407], ["C", "2i", 0.2436, 0.8519, 0.4026], ["C", "2i", 0.2719, 0.9846, 0.5586], ["C", "2i", 0.2706, 0.8372, 0.5406], ["H", "2i", 0.1026, 0.3249, 0.1018], ["H", "2i", 0.0932, 0.7163, 0.3461], ["H", "2i", 0.1314, 0.4179, 0.2086], ["H", "2i", 0.1957, 0.0178, 0.1754], ["H", "2i", 0.1962, 1.0152, 0.906], ["H", "2i", 0.248, 0.2581, 0.4552], ["H", "2i", 0.2712, 0.5879, 0.474], ["H", "2i", 0.2958, 0.9747, 0.6653], ["H", "2i", 0.2907, 0.7133, 0.6331], ["H", "2i", 0.3273, 0.3337, 0.1361], ["H", "2i", 0.322, 0.6856, 0.3018], ["H", "2i", 0.4074, 0.3596, 0.8623], ["O", "2i", 0.0247, 0.4977, 0.6747], ["O", "2i", 0.1082, 0.6861, 0.9853], ["O", "2i", 0.1429, 0.1911, 0.7572], ["O", "2i", 0.2282, 0.916, 0.0033], ["O", "2i", 0.2704, 0.3395, 0.8717], ["O", "2i", 0.3543, 0.3842, 0.6263], ["O", "2i", 0.3826, 0.623, 0.143], ["O", "2i", 0.416, 0.7442, 0.8825], ["N", "2i", 0.1936, 0.3187, 0.1794], ["N", "2i", 0.2327, 0.7012, 0.3809], ["S", "2i", 0.1957, 0.3547, 0.7254], ["S", "2i", 0.2848, 0.7342, 0.999]], "relaxed_in": "r²SCAN+rVV10", "starting_structure": "a measured one from the Crystallography Open Database"}, "ground_state": {"method": "r²SCAN+rVV10", "program": "our DFT code", "energy_above_hull_meV_per_atom": 134, "magnetic_order": "none"}, "notes_on_the_results": {"notes": ["The basins leave out 2% of the cell, where the density is under 0.001 electrons per bohr³."]}, "run_times": {"this_property": ["Our DFT code, r²SCAN+rVV10 single point with Bader charges (60 atoms, 80 k-points): 28 s on 16 vCPUs (AMD EPYC)."]}}